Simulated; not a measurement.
{"formula": "PbPo", "space_group": "Fm-3m", "property": "Seebeck coefficient against doping and temperature", "of": {"carriers": "electrons"}, "method": {"name": "Boltzmann equation at a constant relaxation time, on r²SCAN's bands with spin–orbit coupling and without rVV10", "program": "The DFT code and BoltzTraP2 26.3.1", "known_error": "In our tests on six undoped semimetals at 300 K, it had the wrong sign in four, and missed the measured coefficients by 9 to 177 μV/K. In later tests with the DFT code on ScAs and WSi₂, whose bands overlap by over 1 eV, it had the right signs, and missed their small coefficients by up to 7 μV/K. In our tests on 18 doped crystals with gaps under 1 eV in r²SCAN, it missed 76 measured coefficients by 24 μV/K in the median, and nine in ten by under 100."}, "notes": ["BoltzTraP2 interpolated the bands from 450 k-points that symmetry leaves distinct, and misses further points near the edges by about 2 meV.", "Each mass is that of one parabolic band with as many electrons and the same conductivity or Seebeck coefficient. Those are of the electrons alone, and count the undoped crystal's own among them.", "While one sign of carrier conducts, the coefficient depends on how the relaxation time changes with energy, and not on its length. The second set of values has scattering in proportion to the density of states, which in doped crystals missed measurements by more, nearly always falling short, and sometimes had the wrong sign. Among undoped semimetals it had the measured sign in CoSi, NbP, NbAs, TaAs and ScAs, but on r²SCAN's bands not in Fe₂VAl.", "Doping only moves the Fermi level in the static crystal's bands, which is crude at 10²¹ per cm³. Phonon drag and polarons are left out, and whether the crystal can be so doped or so heated isn't calculated.", "The remaining notes are on the crystal's structure and ground state.", "Rough estimates, from structures that learned potentials relaxed, put some other structures of this formula higher, and DFT didn't calculate them.", "Nearly all the compounds of Po from which the hull is built are copies of like elements' compounds, so a missing competing phase is likelier than usual.", "Without spin–orbit coupling, the gap in r²SCAN+rVV10 of a compound of Pb, Bi or Po can be far wider than the real one, as it is in PbTe and Bi₂Te₃.", "With spin–orbit coupling a gap in r²SCAN+rVV10 is usually too narrow, so it needn't be nearer the real one than the gap without."], "caution": "Some of these results are doubtful; see the notes after them.", "structure": {"cell": {"a": 6.618}, "sites": [["Pb", "4a", 0, 0, 0], ["Po", "4b", 0.5, 0.5, 0.5]], "relaxed_in": "r²SCAN+rVV10", "starting_structure": "a measured one from the Crystallography Open Database"}, "values": {"net_doping_per_cm3": [1e+18, 1e+19, 1e+20, 1e+21], "seebeck_coefficient_microvolt_per_K": {"300 K": [60, 30, -83, -31], "600 K": [50, 39, -61, -56], "900 K": [35, 29, -27, -79]}, "seebeck_coefficient_with_scattering_by_density_of_states_microvolt_per_K": {"300 K": [11, -6, -54, -4], "600 K": [-7, -12, -46, -6], "900 K": [-15, -17, -32, -13]}, "conductivity_over_relaxation_time_1e18_per_ohm_m_s": {"300 K": [15, 14, 28, 190], "600 K": [33, 33, 37, 180], "900 K": [55, 55, 56, 170]}, "undoped_seebeck_coefficient_microvolt_per_K": {"300 K": 63, "600 K": 51, "900 K": 35}, "undoped_seebeck_coefficient_with_scattering_by_density_of_states_microvolt_per_K": {"300 K": 13, "600 K": -7, "900 K": -15}, "undoped_conductivity_over_relaxation_time_1e18_per_ohm_m_s": {"300 K": 15, "600 K": 33, "900 K": 55}, "undoped_carriers_of_each_sign_per_cm3": {"300 K": 2e+19, "600 K": 5.5e+19, "900 K": 1.1e+20}, "fermi_level_above_the_conduction_band_bottom_eV": {"300 K": [0.03, 0.03, 0.11, 0.4], "600 K": [0.04, 0.04, 0.1, 0.39], "900 K": [0.05, 0.06, 0.1, 0.37]}, "conductivity_mass_in_electron_masses": {"300 K": [0.099, 0.1, 0.1, 0.15], "600 K": [0.11, 0.11, 0.11, 0.15], "900 K": [0.12, 0.12, 0.12, 0.16]}, "seebeck_mass_in_electron_masses": {"300 K": [0.71, 0.72, 0.71, 1.0], "600 K": [0.73, 0.73, 0.74, 0.96], "900 K": [0.78, 0.78, 0.79, 0.94]}, "highest_power_factor_over_relaxation_time_1e10_W_per_m_K2_s": {"300 K": 20, "600 K": 63, "900 K": 110}, "doping_at_that_power_factor_per_cm3": {"300 K": 1e+20, "600 K": 6e+20, "900 K": 8e+20}, "seebeck_coefficient_at_that_power_factor_microvolt_per_K": {"300 K": -75, "600 K": -70, "900 K": -85}, "overlap_of_these_bands_eV": 0.03}, "ground_state": {"method": "r²SCAN+rVV10", "program": "dft", "energy_above_hull_meV_per_atom": 0, "magnetic_order": "none"}, "notes_on_the_results": {"notes": ["The undoped crystal's own electrons and holes change the coefficient by 10 μV/K or more up to 10²⁰ per cm³ at 300 K, up to 10²⁰ at 600 K and up to 10²⁰ at 900 K, and the second set's often at heavier doping and lower temperature too. Those values, of which some even have their sign reversed, hang on the overlap, and on giving electrons and holes the same relaxation time. r²SCAN can close a real gap. HSE06 gives these bands no gap.", "The bands have an overlap of 0.03 eV, against a gap of 0.59 eV without spin–orbit coupling. A narrow gap or an overlap can change much with the method, and these results with it.", "Within 0.3 eV of their bottom, the conduction bands have minima at a point near k = (0.41, 0.41, 0.41) (8 valleys). Here k is in the reciprocal axes of the conventional cell. Valleys with a barrier of under 15 meV between them count as one.", "The undoped values hang on the overlap, and the coefficient above all on the assumption that electrons and holes have the same relaxation time. At 600 and 900 K the two sets disagree even in its sign, so the bands alone don't settle it.", "The highest power factor is sought among the dopings of 10¹⁷ to 10²¹ per cm³ that give the coefficient the carriers' own sign, and leave the Fermi level within 0.5 eV of the overlap. At 300, 600 and 900 K its coefficient is under 100 μV/K in size, so the carriers' own conduction of heat would leave a poor thermoelectric."]}, "run_times": {"this_property": ["r²SCAN single point, 2 runs (2 atoms): 2 s (5×5×5 k-mesh) and 2 s (8×8×8 k-mesh) on 4 vCPUs (AMD EPYC).", "r²SCAN single point with band energies, 2 runs (2 atoms, 7×7×7 k-mesh): 2 s (bands at 15 k-points) and 3 s (bands at 72 k-points) on 4 vCPUs (AMD EPYC).", "r²SCAN+SOC single point with band energies, 4 runs (2 atoms, 6×6×6 k-mesh): from 10 s (bands at 29 k-points) to 49 s (bands at 242 k-points) on 4 vCPUs (AMD EPYC), summing to 1.9 min.", "BoltzTraP2, band interpolation and Boltzmann transport (2 atoms, 4 bands, 450 irreducible k-points): 19 s on 4 vCPUs (AMD EPYC).", "BoltzTraP2, band interpolation and search for valleys (2 atoms, 4 bands, 450 irreducible k-points): 17 s on 4 vCPUs (AMD EPYC).", "Together these used 10 vCPU-minutes."]}}